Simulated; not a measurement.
{"formula": "Pd3PtGe2", "space_group": "Ibam", "property": "optical response and colour of a metal", "method": {"name": "r²SCAN", "program": "dft", "known_error": "In our tests on 21 metals, its reflectance near 633 nm missed the measured one by 4 percentage points in the median, but by 19 to 28 in copper, TiN and AuAl₂, and in an earlier test by 38 in VN."}, "notes": ["The spectrum is that of independent particles, without local fields or spin–orbit coupling. The free electrons' damping isn't calculated, but taken as 0.1 eV. The transitions between bands are smeared by 0.1 eV, and their lifetimes, which would smooth peaks and dips, are left out.", "A reflectance is a flat surface's at normal incidence, and the colour is that of its mirror reflection in daylight. They and ε are means over polarisations. The film is free-standing and has that mean ε, and the sunlight is AM1.5G. The sphere is far smaller than the wavelength, and a value for a range is a mean over photon energy.", "The lowest plasmon is taken as the first energy at which ε₁ rises through zero with an ε₂ under 2, or under 5 if that zero is sharp. The strongest peak of energy loss can lie far higher. Over 8 eV ε₁ often grazes zero, so the plasmon can be many eV wide, and another zero could have counted. Its energy hasn't been tested against measurement."], "values": {"unscreened_plasma_energy_of_free_electrons_eV": 2.87, "least_unscreened_plasma_energy_over_polarisations_eV": 2.4, "polarisation_of_plasmon_and_onset": "along c", "lowest_plasmon_eV": 16.13, "interband_onset_eV": null, "reflectance_percent": {"450 nm": 48, "550 nm": 52, "633 nm": 62, "650 nm": 62}, "permittivity_at_633_nm": {"ε1": -6.8, "ε2": 25}, "interband_ε2": {"0.5 eV": 33, "0.75 eV": 33, "1 eV": 37, "1.25 eV": 37, "1.5 eV": 35, "2 eV": 23, "3 eV": 15, "5 eV": 6.8}, "plasmonic_quality_−ε1/ε2_at_633_nm": 0.27, "colour_CIELAB": {"L*": 78, "a*": 5, "b*": 6, "C*": 7}, "sunlight_absorbed_by_an_opaque_piece_percent": 43, "daylight_through_a_10_nm_film_percent": 25, "width_of_hyperbolic_range_eV": 0.0, "absorption_of_a_small_sphere_in_water_um2_per_um3": {"400 to 700 nm": 15, "700 to 1350 nm": 3.8}, "mean_interband_ε2_from_800_to_2500_nm": 35}, "structure": {"cell": {"a": 5.43, "b": 12.794, "c": 5.423}, "sites": [["Pd", "4a", 0, 0, 0.25], ["Pd", "8j", 0.2426, 0.1833, 0], ["Pt", "4b", 0.5, 0, 0.25], ["Ge", "8j", 0.2469, 0.3708, 0]], "relaxed_in": "r²SCAN", "starting_structure": "a calculated one from the Alexandria database"}, "ground_state": {"method": "r²SCAN", "program": "dft", "energy_above_hull_meV_per_atom": 38, "magnetic_order": "none"}, "notes_on_the_results": {"notes": ["The free electrons' plasma energy is 2.87 eV (3.0 along a, 2.4 along b and 3.1 along c). The plasmon is given for light polarised along c, where the crystal conducts best. That polarisation's ε₁ first rises through zero at 0.52 eV, but with an ε₂ of 37 that is too damped to count as a plasmon. The lowest zero that is sharp, or has little loss, is the plasmon at 16.13 eV.", "Up to 8 eV, the mean ε₂ of the transitions between bands has a local peak of 38 at 1.1 eV. For light polarised along c, the ε₂ of the transitions between bands is already over 1 at 0.3 eV, the lowest energy that is looked at, so no onset is given. A clear window, in which it stays under 1 just above the plasmon, is looked for only where the plasmon lies under 5 eV.", "At 633 nm, by axis, ε is −4.8 + 20i along a, −11 + 36i along b and −4.5 + 19i along c. Depending on the polarisation, it reflects 58% along a, 68% along b and 58% along c, a contrast of 10 points.", "The absorption of a small sphere of it in water has no strong, clear peak between 0.5 and 5 eV, but rises to 72 μm² per μm³ by 5 eV. The sphere's plasmon needs ε₁ near −3.5 and a small ε₂.", "From 6.69 eV to 8 eV, the highest that is looked at, ε₁ is negative for one polarisation and positive for another, and that is the widest of several such stretches. But to count as hyperbolic it has to be larger in size than ε₂ in both, and no such range is 0.05 eV wide. Within that stretch it comes nearest at 7.27 eV, where ε is 0.53 + 4.5i along a, −0.66 + 5.7i along b and 0.30 + 4.5i along c."]}, "run_times": {"this_property": ["r²SCAN single point with independent-particle optics (12 atoms, 320 k-points, 160-point k-mesh for the optics, 198 bands, k·p interpolation between the k-points): 4.4 min on 4 vCPUs (Intel Xeon)."]}}